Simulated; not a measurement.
{"formula": "MgSc2SnO6", "space_group": "R3", "property": "Bader charges", "method": {"name": "r²SCAN, with Bader's analysis of the density", "program": "our DFT code", "known_error": "In our tests on over 100 crystals, our DFT code's and VASP's mean charges of an element differed by 0.01 e in the median, and by about 0.3 e at most, in perchlorates, where our DFT code's match a calculation with all the electrons."}, "notes": ["A Bader charge is not an oxidation state: in a salt it's usually smaller, and in an alloy it also counts how the atoms share the space.", "Our own script averages the atoms' charges, and gives any maximum of the density on a bond between two like atoms of a non-metal or metalloid to those atoms.", "The values leave out spin–orbit coupling.", "The remaining notes are on the crystal's structure and ground state.", "The gap in r²SCAN is typically 20 to 30% too narrow, by our tests."], "values": {"mean_charges_e": {"Mg": 1.76, "Sc": 2.11, "Sn": 2.52, "O": -1.42}, "mean_basin_volumes_Å3": {"Mg": 4.8, "Sc": 8.5, "Sn": 10.1, "O": 13.8}}, "structure": {"cell": {"a": 5.295, "c": 14.203}, "sites": [["Mg", "3a", 0, 0, 0], ["Sc", "3a", 0, 0, 0.2128], ["Sc", "3a", 0, 0, 0.7119], ["Sn", "3a", 0, 0, 0.5037], ["O", "9b", 0.0024, 0.704, 0.6043], ["O", "9b", 0.009, 0.3074, 0.1055]], "relaxed_in": "r²SCAN", "starting_structure": "a calculated one from the Alexandria database"}, "ground_state": {"method": "r²SCAN", "program": "our DFT code", "energy_above_hull_meV_per_atom": 41, "magnetic_order": "none"}, "run_times": {"this_property": ["Our DFT code, r²SCAN single point with Bader charges (10 atoms, 7×7×7 k-mesh): 17 s on 4 vCPUs (AMD EPYC)."]}}